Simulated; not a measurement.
{"material": "amorphous Hf₄₆La₃₉Zr₁₅ oxide", "nominal_atomic_percent": {"Hf": 16.4, "La": 13.9, "O": 64.35, "Zr": 5.35}, "how_its_cells_were_made": "The learned potential PET-MAD-S 1.6 cooled 6 melts of about 100 atoms (starting temperature 4400 to 4500 K) at 96 to 99 K/ps, with its pressure corrected to DFT's, to 45% of their starting temperature, and then to 300 K in a few ps. VASP, in r²SCAN+rVV10 without spin, then relaxed each glass's atoms and volume at 0 K. Springs kept the hot anions from pairing. So fast a quench leaves more disorder than a real glass has, and the composition may really crystallise or unmix.", "cells": 6, "density": {"method": "The volume that VASP's r²SCAN+rVV10 gave after the learned potential's quench.", "known_error": "It was 4% from the measured density (root mean square) in 45 oxide glasses and dense films.", "g_per_cm3": 7.53}, "thermal_conductivity": {"method": "Calculated by the harmonic theory of Allen and Feldman, in r²SCAN+rVV10 without spin, by our plane-wave PAW DFT code. That relaxed each cell's atoms again at its volume, to 0.003 eV/Å, and found its force constants by perturbation theory, at 500 eV and Γ. They were interpolated to 4×4×4 wavevectors, with the long-ranged forces of the Born charges. A mode's diffusivity sums its couplings to the others by the heat flux, and we gave that sum's delta function a Gaussian's standard deviation of 0.97 to 1 meV, which is four spacings of the lower half of the modes. The modes have Bose–Einstein statistics, and the structure is frozen at every temperature. Anharmonicity, the long free paths of sound waves, any electrons' heat and a film's interfaces are left out.", "known_error": "It usually reads low, and it failed its check on films. For about 55 bulk oxide glasses at room temperature, it gave a median 0.8 of the measured value, and 0.65 to 1.1 for eight in ten. About a quarter of those were measured as diffusivities, which we multiplied by our own heat capacities. For 19 oxide and nitride films the median was 0.8 too, but that range was 0.5 to 1.6, and it predicted the changes between one laboratory's films no better than assuming none. In–Zn and In–Ga–Zn oxides read 0.45 to 0.75, and no oxide of Hf or Zr could be checked. Other temperatures are nearly unchecked, and the cold values can be much lower still, as Si₃N₄'s was at 100 K.", "numerical_tests": "In tests on three to fourteen oxide cells each, other k-points, a higher cutoff or HSE06 moved the value at 300 K by under 2%. Twice the atoms moved Al₂O₃'s by 2%, and SiO₂'s by −1 ± 8%. VASP's force constants, with our own sum, agreed within 3% in two cells.", "cautions": ["Some of these results are doubtful; see the notes after them."], "at_300_k_w_per_m_k": 0.777, "its_standard_error_over_the_cells": 0.02, "by_cell_at_300_k_w_per_m_k": {"1": 0.763, "2": 0.741, "3": 0.812, "4": 0.797, "5": 0.818, "6": 0.727}, "thermal_diffusivity_at_300_k_mm2_per_s": 0.332, "by_temperature_w_per_m_k": {"100 K": 0.406, "150 K": 0.55, "200 K": 0.654, "250 K": 0.727, "300 K": 0.777, "400 K": 0.837, "500 K": 0.869, "600 K": 0.889}, "notes_on_the_results": {"cautions": ["In cells 1 and 4, some interpolated modes away from Γ are imaginary, and are left out."]}}, "minimum_thermal_conductivity": {"method": "Cahill and Pohl's formula, for comparison, with the speeds of sound from Voigt's averages of VASP's r²SCAN+rVV10 elastic constants. For those a learned potential proposed how the ions follow a strain.", "known_error": "For about 75 oxides and nitrides, the value at 300 K was a median 1.0 times the measured one, and 0.7 to 1.6 for eight in ten. Such cells' Young's moduli average about a fifth under the measured ones, so the speeds are probably a tenth low.", "longitudinal_and_transverse_speeds_km_per_s": [4.78, 2.4], "at_300_k_w_per_m_k": 0.83, "at_high_temperature_w_per_m_k": 0.92}, "thermodynamics": {"method": "Our harmonic sums over the same r²SCAN+rVV10 modes of our DFT code, at constant volume.", "known_error": "They weren't checked against measurements. They leave out anharmonicity, expansion, the glass transition and the configurational entropy.", "heat_capacity_j_per_g_k": {"100 K": 0.141, "150 K": 0.205, "200 K": 0.252, "250 K": 0.286, "300 K": 0.31, "400 K": 0.34, "500 K": 0.356, "600 K": 0.366}, "vibrational_entropy_at_300_k_j_per_k_and_mole_of_atoms": 22.4, "zero_point_energy_mev_per_atom": 60.6}, "vibrations": {"method": "Our sums over the same harmonic r²SCAN+rVV10 modes and Allen–Feldman diffusivities of our DFT code, with the cells pooled. A participation ratio is 1 where all atoms share a mode's energy equally.", "known_error": "They weren't checked against measurements. In four cells of various glasses, VASP's wavenumbers agreed within about 5 cm⁻¹ (root mean square). So small a cell describes the lowest band poorly, and overstates a localised mode's participation ratio.", "columns": ["per cent of the modes", "their mean diffusivity in mm²/s", "per cent of the conductivity at 300 K", "their mean participation ratio at Γ", "per cent of the infrared intensity at Γ, by the Born charges of every cell"], "by_wavenumber_per_cm": {"0 to 50": [2.3, 0.764, 6.8, 0.19, 0.3], "50 to 100": [9.8, 0.454, 16.7, 0.25, 1.1], "100 to 150": [11.5, 0.38, 16.0, 0.29, 2.6], "150 to 200": [10.0, 0.312, 11.2, 0.35, 5.6], "200 to 250": [8.4, 0.242, 7.0, 0.37, 8.2], "250 to 300": [7.7, 0.268, 6.8, 0.35, 16.0], "300 to 350": [7.6, 0.299, 7.1, 0.35, 17.8], "350 to 400": [7.4, 0.318, 6.9, 0.34, 16.6], "400 to 450": [7.1, 0.312, 6.0, 0.32, 8.5], "450 to 500": [6.8, 0.298, 5.1, 0.3, 7.0], "500 to 550": [6.2, 0.304, 4.3, 0.29, 6.1], "550 to 600": [4.8, 0.295, 2.9, 0.28, 4.5], "600 to 650": [3.3, 0.255, 1.6, 0.24, 1.9], "650 to 700": [2.7, 0.203, 0.9, 0.21, 1.4], "700 to 750": [2.6, 0.12, 0.5, 0.15, 1.2], "750 to 800": [1.3, 0.067, 0.1, 0.08, 0.7], "800 to 850": [0.4, 0.024, 0.0, 0.03, 0.5]}}, "dielectric_response": {"method": "Perturbation theory in r²SCAN+rVV10 by our DFT code, on a shifted 2×2×2 mesh, with the ions' part from the harmonic modes at Γ. One soft mode can dominate that part in a cell, so these are medians over every cell.", "known_error": "These weren't themselves checked against measurements. In 356 oxide cells both constants were a median 2% above those of a method in VASP, whose static constant erred by about 25% against measured oxides. That one was 1.6 to 1.8 times too high for five of nine films with much La or Zr, and only 0.4 to 0.6 of the four highest measured constants, those of Nb₂O₅, SrTa₂O₆, LaLuO₃ and a bismuth borate.", "electronic_dielectric_constant": 4.34, "static_dielectric_constant": 23.7, "mean_born_charges_e": {"Hf": 4.85, "La": 4.24, "O": -2.56, "Zr": 4.92}}, "run_times": ["r²SCAN+rVV10 relaxation, perturbation theory with a field and Allen–Feldman sums in our DFT code, 6 runs (98 to 101 atoms): 745 to 934 s each on 16 vCPUs (AMD EPYC)."]}